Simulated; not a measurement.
{"formula": "Ag2PdO2", "space_group": "Immm", "property": "relaxed structure and ground state", "method": {"name": "r²SCAN", "program": "ABINIT 10.8.3", "in_general": "The crystal is relaxed with density functional theory in ABINIT, a plane-wave PAW code, using r²SCAN, a meta-GGA functional, with spin. DFT starts from a learned potential's guess (PET-MAD or PET-OMat) where that lies near the starting structure, and from the starting structure too where the guess goes far. A few collinear magnetic orders are tried wherever a moment survives, and the relaxation keeps the starting symmetry unless such an order lowers it. All this is at 0 K, for perfectly ordered crystals, without zero-point energy, spin–orbit coupling, a Hubbard U or long-range dispersion forces. ABINIT's PAW files are the JTH set, which was made with PBE.", "caveats": ["With this program's PAW files, the formation energies of some oxides, nitrides and fluorides lay 0.04 to 0.07 eV per atom from another program's in tests."]}, "values": {"volume_Å3_per_atom": 13.65, "density_g_per_cm3": 8.61, "formation_energy_eV_per_atom": -0.308, "band_gap_eV": 0.23, "least_direct_gap_eV": 1.1, "magnetic_order": "none"}, "structure": {"cell": {"a": 3.014, "b": 4.552, "c": 9.951}, "sites": [["Ag", "4i", 0, 0, 0.3575], ["Pd", "2a", 0, 0, 0], ["O", "4j", 0.5, 0, 0.1391]], "relaxed_in": "r²SCAN", "starting_structure": "a measured one from the Crystallography Open Database", "before_relaxation": {"space_group": "Immm", "cell": {"a": 3.008, "b": 4.555, "c": 9.898}, "sites": [["Ag", "4i", 0, 0, 0.3576], ["Pd", "2a", 0, 0, 0], ["O", "4j", 0.5, 0, 0.1373]]}}, "measured": ["Measured at an unlisted temperature: a = 3.008 Å, b = 4.555 Å and c = 9.898 Å (Schreyer and Jansen, Solid State Sciences, 2001; COD 1509691). The relaxed volume is 0.7% larger. In the measured cell, the relaxed fractional coordinates put every atom within 0.02 Å of its measured place."], "notes_on_the_results": {"notes": ["Relaxed Ag₂PdO₂: space group Immm, 5 atoms in the primitive cell, 13.65 Å³ per atom, 8.61 g/cm³", "Neighbours: Ag has 4 O (2 at 2.28 and 2 at 2.64 Å, the nearest two 178° apart), 3 Ag (1 at 2.84 and 2 at 3.01 Å) and 4 Pd at 3.08 Å. Pd has 4 O at 2.05 Å, 2 Pd at 3.01 Å and 8 Ag at 3.08 Å. O has 2 Pd at 2.05 Å (95° apart) and 4 Ag (2 at 2.28 and 2 at 2.64 Å).", "Formation energy: −0.308 eV per atom, from fcc Ag (space group Fm-3m), fcc Pd (space group Fm-3m, ferromagnetic in r²SCAN, unlike the real metal; the moments lower it by about 10 meV per atom) and O₂ molecules.", "Magnetism: no moments survive from a start with parallel spins.", "Band gap (r²SCAN): 0.23 eV, indirect, from the zone-boundary point k = (0.5, 0.5, 0.5) to Γ. The least direct gap is 1.10 eV, at Γ. Here k is in the reciprocal axes of the conventional cell."]}, "run_times": {"this_calculation": ["ABINIT, r²SCAN single point, 2 runs (5 atoms): 59 s (64 k-points, spin-polarised, light settings) and 1.9 min (384 k-points) on 16 vCPUs (Intel Xeon).", "The learned potential PET-OMat, finite-difference Hessian to precondition DFT's relaxation, 2 runs (5 atoms): 10 to 13 s each on 4 vCPUs (Intel Xeon).", "ABINIT, r²SCAN relaxation, 2 runs (5 atoms): 4.1 min (320 k-points, 2 steps) and 4.9 min (135 k-points, 3 steps) on 16 vCPUs.", "ABINIT, r²SCAN single point with band energies (5 atoms, 320 k-points, bands at 329 k-points): 4.5 min on 16 vCPUs (AMD EPYC).", "Together these used 4.4 vCPU-hours."]}}